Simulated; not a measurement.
{"formula": "C10H14N2O6", "space_group": "C2", "property": "spin–orbit splittings at the band edges", "method": {"name": "r²SCAN with spin–orbit coupling", "program": "dft", "known_error": "In our tests on 11 semiconductors with no atom heavier than tellurium, r²SCAN's split-off energies were typically 5% under the measured ones (in Carrier and Wei, arXiv:cond-mat/0403409), while its gaps are usually too narrow, and its spin splittings have had only one test against measurement (Sakano et al., arXiv:1205.3005)."}, "notes": ["The bands, and so the gap, were made self-consistent with spin–orbit coupling, with no atom moved.", "Coordinates of k are in the reciprocal axes of the conventional cell.", "The remaining notes are on the crystal's structure and ground state.", "In a crystal of molecules, the gap in r²SCAN+rVV10 was typically 35 to 45% narrower than by G₀W₀ in our tests."], "values": {"r²SCAN_gap_without_the_coupling_eV": 3.58, "r²SCAN_gap_with_the_coupling_eV": 3.58, "valence_top_at": "near k = (0.17, 0.5, 0)", "conduction_bottom_at": "zone-boundary point k = (1, 0, 0)", "valence_spin_splitting_meV": 0, "valence_spin_splitting_coefficient_α_eV_Å": "under 0.05", "conduction_spin_splitting_meV": 0, "conduction_spin_splitting_coefficient_α_eV_Å": "under 0.05"}, "structure": {"cell": {"a": 19.642, "b": 6.779, "c": 8.702, "beta": 113.65}, "sites": [["C", "4c", 0.0051, 0, 0.2461], ["C", "4c", 0.0297, 0.6013, 0.1992], ["C", "4c", 0.0278, 0.6582, 0.7637], ["C", "4c", 0.0794, 0.7439, 0.1817], ["C", "4c", 0.1001, 0.9057, 0.6876], ["C", "4c", 0.109, 0.097, 0.1838], ["C", "4c", 0.1765, 0.7095, 0.5983], ["C", "4c", 0.1775, 0.899, 0.829], ["C", "4c", 0.1878, 0.4918, 0.6376], ["C", "4c", 0.226, 0.8515, 0.7327], ["H", "4c", 0.0389, 0.4469, 0.1856], ["H", "4c", 0.0664, 0.5538, 0.7489], ["H", "4c", 0.076, 0.2001, 0.086], ["H", "4c", 0.0868, 0.0542, 0.6347], ["H", "4c", 0.15, 0.0278, 0.1472], ["H", "4c", 0.1411, 0.4111, 0.5445], ["H", "4c", 0.1357, 0.1758, 0.3024], ["H", "4c", 0.1791, 0.7773, 0.9132], ["H", "4c", 0.1915, 0.3113, 0.8218], ["H", "4c", 0.1844, 0.7355, 0.4827], ["H", "4c", 0.2176, 0.5876, 0.2699], ["H", "4c", 0.2389, 0.4447, 0.6261], ["H", "4c", 0.2376, 0.0471, 0.0257], ["H", "4c", 0.2211, 0.2858, 0.1853], ["O", "4c", 0.0043, 0.1738, 0.7307], ["O", "4c", 0.1009, 0.767, 0.5681], ["O", "4c", 0.1343, 0.7068, 0.1501], ["O", "4c", 0.1914, 0.4542, 0.8023], ["O", "4c", 0.1954, 0.0778, 0.9187], ["O", "4c", 0.2375, 0.0218, 0.6523], ["N", "4c", 0.0403, 0.8511, 0.7402], ["N", "4c", 0.0621, 0.9401, 0.2013]], "relaxed_in": "r²SCAN+rVV10", "starting_structure": "a measured one from the Crystallography Open Database"}, "ground_state": {"method": "r²SCAN+rVV10", "program": "dft", "energy_above_hull_meV_per_atom": 217, "magnetic_order": "none"}, "notes_on_the_results": {"notes": ["Without the coupling, neither edge is a threefold level that lies clear of the other bands, so no split-off energy is given.", "Spins at the valence edge: the band's two branches lie within 1 meV of each other. Near the zone-boundary point k = (0.5, 0.5, 0) they have no splitting that is linear in k, or one with a coefficient under 0.05 eV Å.", "Spins at the conduction edge: the band's two branches lie within 1 meV of each other. Near the zone-boundary point k = (1, 0, 0) they have no splitting that is linear in k, or one with a coefficient under 0.05 eV Å.", "The remaining notes are on the crystal's structure and ground state.", "Its volume ends 6% smaller than in the measured structure from which it began. The calculation leaves out thermal and zero-point expansion."]}, "run_times": {"this_property": ["r²SCAN single point, 2 runs (64 atoms): 8 s (16 k-points) and 16 s (80 k-points) on 16 vCPUs (AMD EPYC).", "r²SCAN single point with band energies, 3 runs (64 atoms, 16 k-points): from 13 s (bands at 15 k-points) to 41 s (bands at 50 k-points) on 16 vCPUs, summing to 73 s.", "r²SCAN+SOC single point with band energies (64 atoms, 16 k-points, with a search for the band edges over many further k-points): 86 s on 16 vCPUs (AMD EPYC).", "Together these used 49 vCPU-minutes."]}}